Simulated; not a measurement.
{"formula": "Zn3AsAt3", "space_group": "Pm", "property": "effective masses", "method": {"name": "r²SCAN+rVV10 without spin–orbit coupling or phonons, as the bare bands' conductivity masses, averaged over each edge's carriers at 300 K", "program": "The DFT code and BoltzTraP2 26.3.1", "known_error": "Without spin–orbit coupling, masses in compounds of Tl, Pb, Bi, Po or At can be far off, and in our tests on two lead chalcogenides were about four times the measured ones or more."}, "notes": ["A carrier's mass is the harmonic mean over directions.", "The distance to the next band is the least at one k-point, among the states within 0.1 eV of the edge.", "Spin–orbit coupling on its heavy atoms can change the masses markedly.", "The remaining notes are on the crystal's structure and ground state.", "Nearly all the compounds of At from which the hull is built are copies of like elements' compounds, so a missing competing phase is likelier than usual.", "Spin–orbit coupling, left out unless a result names it, is strong in At. In our r²SCAN tests it raised four astatides' formation energies by 0.2 eV per At atom, lowered KAtF₄'s by as much, and narrowed the astatides' gaps by up to 0.9 eV.", "The gap in r²SCAN+rVV10 is typically 20 to 30% too narrow, by our tests.", "With spin–orbit coupling a gap in r²SCAN+rVV10 is usually too narrow, so it needn't be nearer the real one than the gap without."], "structure": {"cell": {"a": 7.074, "b": 4.249, "c": 7.482, "beta": 90.11}, "sites": [["Zn", "1a", 0, 0, 0], ["Zn", "1a", 0.4607, 0, 0.7364], ["Zn", "1b", 0.028, 0.5, 0.592], ["As", "1a", 0.1253, 0, 0.7059], ["At", "1a", 0.6232, 0, 0.0628], ["At", "1b", 0.1363, 0.5, 0.2134], ["At", "1b", 0.626, 0.5, 0.5426]], "relaxed_in": "r²SCAN+rVV10", "starting_structure": "a guess, made by putting other elements into another crystal's structure, with its cell estimated from like compounds, by learned potentials and a fit to DFT's volumes"}, "values": {"electron_mass_mₑ": 0.12, "electron_masses_by_direction_mₑ": {"at 10° from a": 0.13, "across that direction": 0.11}, "electron_density_of_states_mass_mₑ": 0.11, "effective_density_of_conduction_states_at_300_K_per_cm3": 9.4e+17, "conduction_bottom_at": "Γ", "distance_to_the_next_conduction_band_eV": 0.83, "hole_mass_mₑ": 0.99, "hole_masses_by_direction_mₑ": {"along b": 0.63, "along c": 1.2, "along a": 1.7}, "hole_density_of_states_mass_mₑ": 1.4, "effective_density_of_valence_states_at_300_K_per_cm3": 4e+19, "valence_top_at": "Γ", "distance_to_the_next_valence_band_eV": 0.02}, "ground_state": {"method": "r²SCAN+rVV10", "program": "dft", "energy_above_hull_meV_per_atom": 0, "magnetic_order": "none"}, "run_times": {"this_property": ["r²SCAN+rVV10 single point with band energies (7 atoms, 48 k-points, bands at 70 k-points): 76 s on 4 vCPUs (Intel Xeon).", "r²SCAN+rVV10 single point with band energies, 5 runs (7 atoms, 48 k-points): from 34 s (bands at 203 k-points) to 63 s (bands at 320 k-points) on 16 vCPUs (Intel Xeon), summing to 3.8 min.", "BoltzTraP2, band interpolation and Boltzmann transport (7 atoms, 5 bands, 665 irreducible k-points): 25 s on 4 vCPUs (AMD EPYC).", "Together these used 68 vCPU-minutes."]}}